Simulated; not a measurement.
{"formula": "Ba6Ni7F26", "space_group": "Immm", "property": "electric field gradients and quadrupole couplings", "method": {"name": "r²SCAN+U (U = 2.4 eV on Ni)", "program": "our DFT code", "known_error": "In our tests on 74 crystals, none a known magnet or with a U, 83 quadrupole couplings lay typically 10% from the measured ones, but small ones can be far off, and in four salts with nearly degenerate d orbitals Fe's Mössbauer splittings were mostly 1.6 to 3 times too large."}, "notes": ["The gradients are for atoms at rest. Vzz is the tensor's principal value of largest size. A coupling is the size of eQVzz/h, for the isotope's tabulated quadrupole moment Q (Stone, IAEA, INDC(NDS)-0833, 2021). A site's number counts its element's sites in the structure's order.", "The gradient at Ni1, Ni2, Ni3 and Ni4 is less sure than the known error says. In our repeats of gradients over 0.3 × 10²¹ V/m² that passed our other checks, our DFT code's and VASP's sizes differed by over a quarter at 17 of 48 sites of Ni and 12 of 44 of Ir, against 4% of all others.", "The gradients are those of the magnetic state, whose order, uneven filling of the orbitals or slight distortion can give a site a gradient or an asymmetry that the structure's symmetry forbids. Where it makes a site's atoms differ, the largest is given. An NQR line leaves out the hyperfine field of that order, which would split it.", "The remaining notes are on the crystal's structure and ground state.", "In our tests on five chlorides and bromides, the gap in r²SCAN with a U was up to 1.5 eV too narrow. We have tested no fluoride, whose gap may be several eV too narrow.", "r²SCAN+U can choose the wrong magnetic order, or give one to a crystal that really has none."], "structure": {"cell": {"a": 5.867, "b": 12.201, "c": 15.056}, "sites": [["Ba", "4i", 0, 0, 0.1463], ["Ba", "8l", 0, 0.2387, 0.3517], ["Ni", "2b", 0, 0.5, 0.5], ["Ni", "4f", 0.2525, 0.5, 0], ["Ni", "4g", 0, 0.2322, 0], ["Ni", "4j", 0.5, 0, 0.274], ["F", "4i", 0, 0, 0.4091], ["F", "4j", 0.5, 0, 0.1317], ["F", "4j", 0.5, 0, 0.4089], ["F", "8l", 0, 0.2204, 0.1289], ["F", "8n", 0.2507, 0.1121, 0], ["F", "8n", 0.2623, 0.3356, 0], ["F", "16o", 0.2351, 0.385, 0.2429]], "relaxed_in": "r²SCAN+U (U = 2.4 eV on Ni)", "starting_structure": "a guess, made by putting other elements into another crystal's structure, and relaxing or resizing it with learned potentials"}, "values": {"sites": {"Ba1": {"Vzz_1e21_V_per_m2": -9.78, "asymmetry": 0.04, "Vzz_axis": "along b (towards a neighbouring F)", "isotope": "137Ba", "quadrupole_coupling_size_MHz": 55.8, "highest_NQR_line_MHz": 27.9}, "Ba2": {"Vzz_1e21_V_per_m2": 4.69, "asymmetry": 0.18, "Vzz_axis": "at 39° to its shortest bond (to F)", "isotope": "137Ba", "quadrupole_coupling_size_MHz": 26.8, "highest_NQR_line_MHz": 13.5}, "Ni1": {"Vzz_1e21_V_per_m2": -1.23, "asymmetry": 0.01, "isotope": "61Ni", "quadrupole_coupling_size_MHz": 4.8, "highest_NQR_line_MHz": 2.4}, "Ni2": {"Vzz_1e21_V_per_m2": -0.168, "asymmetry": 0.45, "isotope": "61Ni", "quadrupole_coupling_size_MHz": 0.658, "highest_NQR_line_MHz": 0.34}, "Ni3": {"Vzz_1e21_V_per_m2": -5.95, "asymmetry": 0.01, "isotope": "61Ni", "quadrupole_coupling_size_MHz": 23.3, "highest_NQR_line_MHz": 11.7}, "Ni4": {"Vzz_1e21_V_per_m2": 4.74, "asymmetry": 0.04, "isotope": "61Ni", "quadrupole_coupling_size_MHz": 18.6, "highest_NQR_line_MHz": 9.3}, "F1": {"Vzz_1e21_V_per_m2": -4.91, "asymmetry": 0.38}, "F2": {"Vzz_1e21_V_per_m2": 8.2, "asymmetry": 0.05}, "F3": {"Vzz_1e21_V_per_m2": -9.1, "asymmetry": 0.72}, "F4": {"Vzz_1e21_V_per_m2": 5.68, "asymmetry": 0.35}, "F5": {"Vzz_1e21_V_per_m2": 8.63, "asymmetry": 0.05}, "F6": {"Vzz_1e21_V_per_m2": 6.52, "asymmetry": 0.5}, "F7": {"Vzz_1e21_V_per_m2": 5.31, "asymmetry": 0.1}}}, "ground_state": {"method": "r²SCAN+U", "program": "our DFT code", "energy_above_hull_meV_per_atom": 0, "magnetic_order": "ferrimagnetic"}, "run_times": {"this_property": ["Our DFT code, r²SCAN+U single point with electric field gradients (39 atoms, 80 k-points, spin-polarised): 54 s on 16 vCPUs (AMD EPYC)."]}}